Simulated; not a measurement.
{"formula": "Tl2NbBr2Cl4", "space_group": "C2/m", "property": "refractive index and optical absorption", "method": {"name": "r²SCAN+rVV10 by independent particles, moved to HSE06's gap, without excitons, local fields, phonons or spin–orbit coupling", "program": "dft", "known_error": "We have no test on magnets, and in our tests on 54 other crystals with direct gaps over 1.2 eV, it missed the refractive index measured below the gap by 3% on average."}, "notes": ["Spin–orbit coupling, which is left out, may change the gap and this spectrum.", "The onsets share the error of HSE06's gap. In our one test on a magnet of a 4d or 5d metal HSE06's gap was about 2 eV wider than the measured one, and in 44 magnetic insulators of 3d metals it missed by 0.7 eV on average.", "The remaining notes are on the crystal's structure and ground state.", "Without a U, the gap in r²SCAN+rVV10 of a compound with moments on an open d shell can be several times too narrow.", "r²SCAN+rVV10 can choose the wrong magnetic order, or give one to a crystal that really has none."], "caution": "Some of these results are doubtful; see the notes after them.", "structure": {"cell": {"a": 9.211, "b": 10.361, "c": 6.943, "beta": 130.82}, "sites": [["Tl", "4g", 0, 0.2641, 0], ["Nb", "2c", 0, 0, 0.5], ["Br", "4i", 0.2136, 0, 0.992], ["Cl", "4h", 0, 0.2357, 0.5], ["Cl", "4i", 0.2794, 0, 0.5491]], "relaxed_in": "r²SCAN+rVV10", "starting_structure": "a calculated one, made by putting other elements into a structure from the Materials Project or the Crystallography Open Database and relaxing it with the learned potential PET-OMat"}, "values": {"refractive_index_at_long_wavelengths": 2.13, "electronic_permittivity": 4.52, "refractive_index_at_589_nm": 2.22, "refractive_index_at_589_nm_by_polarisation": {"along b": 2.19, "nearly perpendicular to the ab plane": 2.21, "at 4° from a": 2.25}, "birefringence_at_long_wavelengths": 0.05, "birefringence_at_589_nm": 0.057, "abbe_number": null, "onset_of_direct_absorption_at_1_per_μm_eV": 1.71, "onset_above_band_gap_eV": 0.26, "onset_of_direct_absorption_at_10_per_μm_eV": 2.91, "direct_absorption_at_589_nm_per_μm": 0.024, "efficiency_of_an_ideal_solar_cell_0.5_μm_thick_by_direct_absorption_percent": 6.1}, "ground_state": {"method": "r²SCAN+rVV10", "program": "dft", "energy_above_hull_meV_per_atom": 0, "magnetic_order": "antiferromagnetic"}, "notes_on_the_results": {"notes": ["Every transition is moved up by 1.06 eV, which makes the least direct gap 1.60 eV, as in HSE06. The band gap in HSE06 is 1.46 eV, and without phonons nothing is absorbed between the two.", "The transition across r²SCAN+rVV10's least direct gap is forbidden or nearly so: its Kane energy 2|p|²/m is under 0.01 eV. No transition at that point up to 3.0 eV higher has a mean Kane energy of 1 eV.", "Some polarisation reaches 1 per μm at 1.69 eV, but from 1.82 to 2.85 eV none does, and only at 2.88 eV do they all. The first polarisation lies along b and the last at 12° from a, 90° apart. In between, the strongest absorption falls back to 0.00 per μm, at 2.60 eV.", "Up to 9 eV, the mean ε₂, smoothed by 0.1 eV, has peaks of 0.67 at 2.9 eV, 3.2 at 4.4 eV, 3.4 at 4.9 eV and 7.0 at 7.0 eV.", "Light of 589 nm lies above the direct gap, so the index there is the real part of a complex one, which we haven't tested and which can change fast with the wavelength. The mean index rises by 0.1121 from 656 to 486 nm, for an Abbe number of 10.9, which doesn't count, since the crystal absorbs at or near those wavelengths.", "Sunlight (AM1.5G) offers 30.6 mA/cm² above the band gap of 1.46 eV, of which a film 500 nm thick on a mirror, with no reflection at its front, absorbs 6.0 by direct transitions. With only the radiative loss of a perfect absorber with that gap, a film's efficiency would be 6.1%. That is as uncertain as the absorption near the edge.", "The shift exceeds the gap that it corrects, so the strength of the absorption near the edge is uncertain. Where that absorption is strong, the index is uncertain too, even at long wavelengths. In a magnet one shift for all transitions is crude, and those within an ion's own shell, which colour many such crystals, are missing. With Tl, spin–orbit coupling could lower the edge by anything from almost nothing to about 1.2 eV, and no value from this spectrum is corrected for that. If p, d or f levels of Tl form a band edge, spin–orbit coupling mixes them, which can brighten a weak or forbidden transition, though not one that parity forbids, and can shrink the spread between polarisations.", "A weaker band lies below the main absorption, and the onset at 1 per μm may be either's."]}, "run_times": {"this_property": ["HSE06 single point with band energies (18 atoms, 16 k-points, bands at 5 k-points, spin-polarised): 1.8 min on 16 vCPUs (Intel Xeon).", "r²SCAN+rVV10 single point with independent-particle optics (18 atoms, 72 k-points, 36-point k-mesh for the optics, 181 bands, k·p interpolation between the k-points, spin-polarised): 2.5 min on 16 vCPUs (Intel Xeon).", "r²SCAN+rVV10 single point with independent-particle optics (18 atoms, 72 k-points, 1 k-point for the optics, 38 empty bands, spin-polarised): 46 s on 16 vCPUs (Intel Xeon).", "Together these used 80 vCPU-minutes."]}}